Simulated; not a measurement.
{"formula": "PrRhC2", "space_group": "Amm2", "property": "electric field gradients and quadrupole couplings", "method": {"name": "r²SCAN", "program": "our DFT code", "known_error": "In our tests on 74 crystals, 83 quadrupole couplings of various elements lay typically 10% from the measured ones, and within 25% four times in five, though small ones can be far off."}, "notes": ["The gradients are for atoms at rest. Vzz is the tensor's principal value of largest size.", "In our tests on five metals of lanthanides with 4f in the core, each relaxed in both codes, our DFT code's and VASP's gradients at atoms other than the lanthanide and Pt differed by up to a quarter, and small ones and their asymmetries by more.", "The remaining notes are on the crystal's structure and ground state.", "The crystal lies 11 meV per atom above another structure of this formula, one built by analogy with a form of PrCoC₂, in space group Cc.", "A real form can lie above another if it is made at high pressure or temperature. DFT can also misrank two forms, as r²SCAN puts rutile above anatase, and hcp Co above bcc.", "Pr is calculated as trivalent, with its 4f electrons held in the core, so their moment and levels are left out. Its PAW file is pslibrary's, regenerated with an added f projector that was set by agreement with VASP."], "caution": "Some of these results are doubtful; see the notes after them.", "structure": {"cell": {"a": 3.773, "b": 4.704, "c": 6.621}, "sites": [["Pr", "2a", 0, 0, 0], ["Rh", "2b", 0.5, 0, 0.3767], ["C", "4e", 0.5, 0.1427, 0.6853]], "relaxed_in": "r²SCAN", "starting_structure": "a calculated one from the Materials Project"}, "values": {"sites": {"Pr": {"Vzz_1e21_V_per_m2": null}, "Rh": {"Vzz_1e21_V_per_m2": 20.6, "asymmetry": 0.07}, "C": {"Vzz_1e21_V_per_m2": -3.72, "asymmetry": 0.5, "Vzz_axis": "along b (towards a neighbouring C)"}}}, "ground_state": {"method": "r²SCAN", "program": "our DFT code", "energy_above_hull_meV_per_atom": 11, "magnetic_order_without_4f_moments": "none"}, "notes_on_the_results": {"notes": ["In 10²¹ V/m², Vzz comes out as −3.83 (asymmetry 0.83) at Pr. That isn't given as a value, since the 4f electrons are frozen as a round shell, which leaves out their own gradient.", "By Löwdin's projections, C's p orbital along the axis of Vzz holds 1.18 electrons, and the two across it 1.04 each on average. These counts move charge from anions to cations, so they compare only between sites with like neighbours, and to about 0.03 electron. In our tests an imbalance of under 0.2 electron followed the gradient poorly.", "At Rh, a coarser mesh of k-points may change the gradient by up to a quarter, or by 0.04 × 10²¹ V/m² where it is small.", "Where the asymmetry is near 1, Vzz's sign and axis say little."]}, "run_times": {"this_property": ["Our DFT code, r²SCAN single point with electric field gradients, 2 runs (4 atoms): 18 s (7,200 k-points) and 32 s (17,280 k-points) on 16 vCPUs (AMD EPYC).", "Our DFT code, r²SCAN single point (4 atoms, 3,584 k-points): 44 s on 4 vCPUs (AMD EPYC).", "Together these used 16 vCPU-minutes."]}}